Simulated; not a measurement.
{"property": "core-level binding energies and their shifts (XPS)", "surface": "Ir(111), with a quarter layer of O in fcc hollows (2×2)", "species": "NbCl5 (niobium pentachloride), adsorbed whole. Its Nb is bonded to 1 O of the surface; 2 of its Cl are each bonded to 1 Ir of the surface. Within the slab 2 Ir–O bonds opened.", "structure_from": "r²SCAN+rVV10 in our DFT code relaxed it, after a search with a learned potential. It's the lowest structure found in which the adsorbate stays whole, but the search also met a lower product of a reaction. In that functional it lies at -2.92 eV from the clean slab and the free adsorbate.", "series": ["Core levels after adsorption of the compounds MCl5 on Ir(111), with a quarter layer of O in fcc hollows (2×2), changing the central atom M"], "slab": "The slab was cut from the bulk crystal, with 4 atomic layers. The lowest 2 are held at the bulk's places. Here its cell has 64 Ir, 4 O, Nb and 5 Cl in all, on 1.02 nm², which makes 0.98 of the added species per nm².", "definition": "A binding energy is the energy that takes one electron out of that atom's core shell, with the other electrons relaxed and the nuclei held, as in the main line of an X-ray photoelectron spectrum (XPS). It counts from the Fermi level. For a shift from a gas, the clean face's work function is added. A shift is this line less the other, so that a positive one is a higher binding energy. Its initial-state part is the change in the depth of the shell's Kohn–Sham level without a hole, and its final-state part is the rest, which is negative where the hole is better screened. Satellites, multiplets and vibrations are left out.", "method": "Plane-wave PAW DFT in VASP 6.6.1, in r²SCAN, RPBE and PBEsol, all on that one structure, with a cutoff of 450 eV, real-space projectors, Gaussian smearing of 0.15 eV, a shifted 3×3 mesh, and the Coulomb kernel cut off across the vacuum. The PAW files are Ir, O, Nb_sv and Cl_GW. Each energy is the difference of two self-consistent total energies, with and without the hole (ΔSCF). The hole is spherical and has no spin, and the rest of the core is frozen. The runs have no spin. The electron goes to the Fermi level. Our own classical correction, for a charge and its mirror image with the calculated dipole, takes out the repulsion of the hole's periodic images. Charges are Bader's, from critic2, and count the hole's own. They're only a rough guide to a shift, since a hole makes its atom's basin swell, and the border between two atoms of one element moves easily. So a species' gain of Bader electrons overstates what the hole draws from the slab, most of all where its atom is bonded to the surface. A bond here is a distance within about 0.4 Å of the sum of two covalent radii.", "scale": "The calculation gives only differences, so each functional is made to match one measured line of each element, which no shift depends on: Nb 3d5/2 at 202.3 eV from the Fermi level in niobium (as given by the X-Ray Data Booklet); Cl 2p3/2 at 207.39 eV in HCl gas (as given by Beach, 1985); Ir 4f7/2 at 60.8 eV from the Fermi level in iridium (as given by the X-Ray Data Booklet); O 1s at 539.9 eV in H2O gas (as given by Ozaki et al., 2016).", "known_errors": "Our lab check was on faces of metals, clean and with atoms or small molecules. r²SCAN missed 19 measured shifts of the substrate's own top atoms by 0.07 eV on average, or 20% of their mean size (RPBE by 0.06 eV and PBEsol by 0.06 eV), and by 0.1 at most, and had the right sign in 15 of the 15 of 0.2 eV or more. It missed 34 binding energies by 0.20 eV on average, or 0.05% (RPBE by 0.26 eV and PBEsol by 0.27 eV), and by 0.7 at most. In a change of those from one species or surface to another it missed by 0.29 eV, or 23% of the changes' mean size. That met our own marks. It had no case like this one, with such a species on this sort of substrate, so these values' errors may be larger. A transition metal's own line in a compound is less sure: r²SCAN missed 6 measured shifts of Ti, Cr, Fe and Co between gases by 0.45 eV on average, or 18% (HSE06 by 0.30 eV). The scale of Nb is set in a metallic crystal, and carries over to other materials less well. On such scales r²SCAN's binding energies of gases were off from measurements by -0.1 to +0.1 eV for Sn, -1.2 to -0.3 eV for Ti, -1.1 to -0.3 eV for Cr, +0.3 to +0.4 eV for Fe and +0.2 to +0.9 eV for Co (at most 0.3%), and no other element was tested. A distance between such a line and another element's has that error too, and shifts between like compounds should be surer. On the molecules by which we chose the PAW files, r²SCAN's shifts differed on average from those of all-electron PySCF, whose whole core relaxes, by 0.12 eV for Nb (5%; 2 molecules; 0.08 eV in the final-state part alone), 0.09 eV for Cl (3%; 7 molecules; 0.03 eV in the final-state part alone) and 0.03 eV for O (2%; 8 molecules; 0.05 eV in the final-state part alone). No all-electron calculation has tested the frozen core of Ir. In tests on Al, Cu or Ru, a line moved by 0.02 eV on average and 0.07 at most with the holes twice as far apart, at the same coverage (6 holes, in PBEsol); by 0.01 eV on average and 0.02 at most with a finer k-mesh (6 holes, in PBEsol); by 0.04 eV on average and 0.14 at most with a cutoff of 600 eV and exact projectors (6 holes, in r²SCAN). At the top of a tall species the holes' distance moved one by 0.11 eV. No thicker slab of a metal was tested. No shift of a surface species from a free molecule was checked against measurements, and such a one also has the error of the face's vacuum level. The lines are for this coverage, and include the field of the species in the other cells. In three PBEsol tests outside metals, a quarter of the coverage moved a line by 0.14 to 0.37 eV, or 14 to 27% of the species' change to the vacuum level. A line also depends on its structure: bonds 0.02 Å shorter moved one molecule's Hf 4f by 0.22 eV.", "doubts_on_the_structure": ["It counts as whole, but has 1 Nb–Cl bond stretched by over 18%, and so has gone part of the way to a reaction."], "substrate": {"about": "Its own lines are of a hole in a supercell of 64 atoms of the bulk crystal, at the slab's calculated lattice. The scales' crystals have lattices of their own, so even a pure metal's line can differ a little from the one that sets its scale.", "binding_energy_eV": {"Ir 4f7/2": {"r²SCAN": 60.81, "RPBE": 60.81, "PBEsol": 60.81}}, "clean_face's_work_function_eV": {"r²SCAN": 5.71, "RPBE": 5.47, "PBEsol": 5.73}, "work_function_with_the_species_in_r²SCAN_eV": 6.5}, "lines": [{"line": "Nb 3d5/2", "atom": "Nb1", "which_is": "Nb in NbCl5, bonded to 5 Cl, and to O of the surface", "atoms_like_it_with_itself": 1, "bond_lengths_ang": {"Cl": [2.27, 2.28, 2.34, 2.64, 2.7], "surface O": [1.8]}, "height_over_the_clean_face's_outermost_heavy_atom_ang": 2.4, "binding_energy_eV": {"r²SCAN": 205.46, "RPBE": 205.16, "PBEsol": 205.07}, "shifts": [{"from": "free NbCl5's Nb bonded to 5 Cl", "eV": {"r²SCAN": -3.54, "RPBE": -3.55, "PBEsol": -3.33}, "initial-state_part_in_r²SCAN_eV": -1.08, "final-state_part_in_r²SCAN_eV": -2.46}], "in_r²SCAN": {"bader_charge_without_and_with_the_hole_e": [2.43, 2.09], "species'_gain_of_bader_electrons_with_the_hole": 1.03, "correction_for_the_hole's_images_already_included_eV": 0.0}}, {"line": "Cl 2p3/2", "atom": "Cl2", "which_is": "Cl in NbCl5, bonded to Nb, and to Ir of the surface", "atoms_like_it_with_itself": 2, "bond_lengths_ang": {"Nb": [2.64], "surface Ir": [2.37]}, "height_over_the_clean_face's_outermost_heavy_atom_ang": 1.2, "binding_energy_eV": {"r²SCAN": 197.74, "RPBE": 197.84, "PBEsol": 197.9}, "shifts": [{"from": "free NbCl5's Cl bonded to Nb (the mean of 5 such atoms, at 205.83 eV in r²SCAN, which lie from 205.43 to 206.10)", "eV": {"r²SCAN": -2.38, "RPBE": -2.41, "PBEsol": -2.2}, "initial-state_part_in_r²SCAN_eV": -0.13, "final-state_part_in_r²SCAN_eV": -2.25}], "in_r²SCAN": {"bader_charge_without_and_with_the_hole_e": [-0.45, 0.03], "species'_gain_of_bader_electrons_with_the_hole": 0.59, "range_of_the_like_atoms'_initial-state_shifts_from_this_one_eV": [0.0, 0.08], "correction_for_the_hole's_images_already_included_eV": -0.02}}, {"line": "Cl 2p3/2", "atom": "Cl3", "which_is": "Cl in NbCl5, bonded to Nb", "atoms_like_it_with_itself": 1, "bond_lengths_ang": {"Nb": [2.34]}, "height_over_the_clean_face's_outermost_heavy_atom_ang": 3.9, "binding_energy_eV": {"r²SCAN": 197.27, "RPBE": 197.39, "PBEsol": 197.41}, "shifts": [{"from": "free NbCl5's Cl bonded to Nb (the mean of 5 such atoms, at 205.83 eV in r²SCAN, which lie from 205.43 to 206.10)", "eV": {"r²SCAN": -2.85, "RPBE": -2.86, "PBEsol": -2.69}, "initial-state_part_in_r²SCAN_eV": -1.27, "final-state_part_in_r²SCAN_eV": -1.58}], "in_r²SCAN": {"bader_charge_without_and_with_the_hole_e": [-0.54, 0.04], "species'_gain_of_bader_electrons_with_the_hole": 0.72, "correction_for_the_hole's_images_already_included_eV": -0.17}}, {"line": "Cl 2p3/2", "atom": "Cl4", "which_is": "Cl in NbCl5, bonded to Nb", "atoms_like_it_with_itself": 2, "bond_lengths_ang": {"Nb": [2.28]}, "height_over_the_clean_face's_outermost_heavy_atom_ang": 3.2, "binding_energy_eV": {"r²SCAN": 197.93, "RPBE": 198.0, "PBEsol": 197.99}, "shifts": [{"from": "free NbCl5's Cl bonded to Nb (the mean of 5 such atoms, at 205.83 eV in r²SCAN, which lie from 205.43 to 206.10)", "eV": {"r²SCAN": -2.19, "RPBE": -2.25, "PBEsol": -2.11}, "initial-state_part_in_r²SCAN_eV": -0.6, "final-state_part_in_r²SCAN_eV": -1.59}], "in_r²SCAN": {"bader_charge_without_and_with_the_hole_e": [-0.49, 0.07], "species'_gain_of_bader_electrons_with_the_hole": 0.68, "range_of_the_like_atoms'_initial-state_shifts_from_this_one_eV": [0.0, 0.06], "correction_for_the_hole's_images_already_included_eV": -0.09}}, {"line": "Ir 4f7/2", "atom": "Ir5", "which_is": "surface Ir bonded to 9 Ir, and to Cl of the species", "atoms_like_it_with_itself": 2, "bond_lengths_ang": {"Ir": "2.68 to 2.75", "species Cl": [2.37]}, "height_over_the_clean_face's_outermost_heavy_atom_ang": -1.2, "binding_energy_eV": {"r²SCAN": 60.5, "RPBE": 60.51, "PBEsol": 60.52}, "shifts": [{"from": "the substrate's own line", "eV": {"r²SCAN": -0.31, "RPBE": -0.3, "PBEsol": -0.29}, "initial-state_part_in_r²SCAN_eV": -0.36, "final-state_part_in_r²SCAN_eV": 0.05}], "in_r²SCAN": {"bader_charge_without_and_with_the_hole_e": [0.11, -0.06], "range_of_the_like_atoms'_initial-state_shifts_from_this_one_eV": [0.0, 0.23], "correction_for_the_hole's_images_already_included_eV": 0.0}}, {"line": "O 1s", "atom": "O6", "which_is": "surface O bonded to Ir, and to Nb of the species", "atoms_like_it_with_itself": 1, "bond_lengths_ang": {"Ir": [1.97], "species Nb": [1.8]}, "height_over_the_clean_face's_outermost_heavy_atom_ang": 0.7, "binding_energy_eV": {"r²SCAN": 529.88, "RPBE": 529.94, "PBEsol": 530.12}, "in_r²SCAN": {"bader_charge_without_and_with_the_hole_e": [-0.95, -0.66], "correction_for_the_hole's_images_already_included_eV": -0.04}}], "agreement_of_the_functionals": {"shifts_whose_sign_they_agree_on": 5, "shifts_whose_sign_they_disagree_on": 0, "their_mean_span": "0.15 eV, or 7% of the shifts' mean size"}, "clean_face's_top_atoms'_binding_energies_in_r²SCAN_eV": ["O bonded to 3 Ir, 0.0 Å deep: 530.22", "Ir bonded to O and 9 Ir, 1.2 Å deep: 60.71", "Ir bonded to 9 Ir, 1.3 Å deep: 60.08", "Ir bonded to 12 Ir, 3.4 Å deep: 60.88"], "structure": {"about": "In Å, with z along the outward normal. The atoms with lines are numbered, and the rest of the species and the slab's nearest atoms follow.", "cell_ang": [[10.844, 0.0, 0.0], [-5.422, 9.391, 0.0], [0.0, 0.0, 22.0]], "atoms": ["Nb1 0.00 0.00 0.00", "Cl2 -2.29 -0.48 -1.22", "Cl3 -1.50 0.94 1.54", "Cl4 1.89 0.97 0.83", "Ir5 -2.13 -0.40 -3.58", "O6 0.63 -0.39 -1.64", "Cl -0.55 2.33 -1.26", "Cl 0.07 -2.09 0.89", "Ir 0.60 -0.40 -3.61", "Ir -0.76 2.00 -3.61", "Ir -0.78 0.39 -5.76", "Ir -2.12 -1.94 -5.81", "Ir -3.47 0.39 -5.81", "Ir -3.55 -2.72 -3.59", "Ir -4.86 -0.45 -3.59", "Ir -3.47 2.00 -3.60", "Ir -0.73 -2.76 -3.61", "O -4.85 1.16 -2.36", "O -2.15 -3.52 -2.35", "Ir 1.91 -2.73 -3.59", "Ir 0.60 4.29 -3.66", "Ir 3.28 -0.37 -3.66", "Ir 1.98 1.98 -3.68", "Ir -2.15 4.29 -3.61"]}, "run_times": ["the ground state of a slab in VASP, in PBEsol and then RPBE and then r²SCAN (74 atoms): 2,199 s on 16 vCPUs (AMD EPYC).", "a core hole of a slab in VASP, in PBEsol and then RPBE and then r²SCAN, 6 runs (74 atoms): 1,868 to 3,944 s each on 16 vCPUs (AMD EPYC, Intel Xeon)."]}